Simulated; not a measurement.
{"formula": "LiRh2Si", "space_group": "Fm-3m", "property": "relaxed structure and formation energy", "method": {"name": "r²SCAN", "program": "dft", "known_error": "On alloys and other crystals with few anions or none in our tests, it missed measured formation enthalpies by 0.05 eV per atom and volumes by 1.5% on average. Its competing phases and elements may have used any of our builds. Put on one zero, their energies agreed within 0.13 meV per atom in nine of ten, but about one magnetic run in fifty ended in another state."}, "notes": ["A learned potential took the relaxation's first steps, and DFT finished it. No distortion of lower symmetry was looked for, except any that an order of spins or orbitals brings, so the crystal may be unstable against one.", "The hull is built from a list of measured and predicted phases of these elements, in the same method. Most of those were relaxed by a learned potential and then loosely by DFT, which in a few left the potential's cell as it was.", "In our tests the cohesive energies of 22 transition metals missed by 0.4 eV per atom on average, and a compound carries its elements' errors in proportion.", "The states at the Fermi level are averaged over about 0.1 eV.", "The formation energy is relative to bcc Li, fcc Rh and diamond Si.", "Our list of phases has no other structure of this formula, so none was compared.", "The relaxed crystal is itself among the listed phases, one from the Materials Project."], "values": {"formation_energy_eV_per_atom": -0.879, "energy_above_hull_meV_per_atom": 0, "cohesive_energy_eV_per_atom": 5.16, "band_gap_eV": 0.0, "states_at_fermi_level_per_eV_per_atom": 0.23, "unenhanced_sommerfeld_coefficient_mJ_per_K2_per_mol_of_atoms": 0.54, "density_g_per_cm3": 8.45, "volume_Å3_per_atom": 11.84, "magnetic_order": "none", "dimensions_of_bonding": 3, "is_polar": false, "nearest_neighbours_Å": {"Li–Rh": 2.49, "Rh–Si": 2.49}, "neighbours": {"Li": "8 Rh at 2.49 Å and 6 Si at 2.87 Å", "Rh": "4 Li at 2.49 Å, 4 Si at 2.49 Å and 6 Rh at 2.87 Å", "Si": "8 Rh at 2.49 Å and 6 Li at 2.87 Å"}, "lowest_mixture_of_other_formulas": [{"formula": "LiRh4Si2", "space_group": "P4/mmm", "share_of_atoms": 0.7, "formation_energy_eV_per_atom": -0.81, "structure_is_from": "Alexandria"}, {"formula": "Li3Rh2Si2", "space_group": "I-43m", "share_of_atoms": 0.175, "formation_energy_eV_per_atom": -0.722, "structure_is_from": "our own calculations"}, {"formula": "Li3Rh2", "space_group": "P4_132", "share_of_atoms": 0.125, "formation_energy_eV_per_atom": -0.186, "structure_is_from": "our own calculations"}], "energy_above_that_mixture_meV_per_atom": -162}, "structure": {"cell": {"a": 5.743}, "sites": [["Li", "4a", 0, 0, 0], ["Rh", "8c", 0.25, 0.25, 0.25], ["Si", "4b", 0.5, 0.5, 0.5]], "relaxed_in": "r²SCAN", "before_relaxation": {"source": "a calculated one from the Materials Project", "space_group": "Fm-3m", "cell": {"a": 5.749}, "sites": [["Li", "4a", 0, 0, 0], ["Rh", "8c", 0.25, 0.25, 0.25], ["Si", "4b", 0.5, 0.5, 0.5]]}}, "notes_on_the_results": {"notes": ["No lower state came from starting with parallel spins."]}, "run_times": {"relaxation_and_ground_state": ["The learned potential PET-MAD, first guess at the structure, which DFT may not use (4 atoms): 17 s on 4 vCPUs (AMD EPYC).", "r²SCAN single point, 4 runs (4 atoms): from 5 s (9×9×9 k-mesh, light settings) to 7 s (9×9×9 k-mesh, spin-polarised, light settings) on 4 vCPUs (Intel Xeon), summing to 25 s.", "r²SCAN relaxation, 2 runs (4 atoms, 5 steps): 8 s (9×9×9 k-mesh) and 15 s (16×16×16 k-mesh) on 4 vCPUs (Intel Xeon).", "r²SCAN single point with band energies (4 atoms, 1,024 k-points, bands at 145 k-points): 8 s on 4 vCPUs (Intel Xeon).", "Together these used 4.9 vCPU-minutes."]}}